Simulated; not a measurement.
{"formula": "Mg7Pd", "space_group": "R-3m", "property": "optical response and colour of a metal", "method": {"name": "r²SCAN", "program": "dft", "known_error": "In our tests on 21 metals, its reflectance near 633 nm missed the measured one by 4 percentage points in the median, but by 19 to 28 in copper, TiN and AuAl₂, and in an earlier test by 38 in VN."}, "notes": ["The spectrum is that of independent particles, without local fields or spin–orbit coupling. The free electrons' damping isn't calculated, but taken as 0.1 eV. The transitions between bands are smeared by 0.1 eV, and their lifetimes, which would smooth peaks and dips, are left out.", "A reflectance is a flat surface's at normal incidence, and the colour is that of its mirror reflection in daylight. They and ε are means over polarisations. The film is free-standing and has that mean ε, and the sunlight is AM1.5G. The sphere is far smaller than the wavelength, and a value for a range is a mean over photon energy.", "The lowest plasmon is taken as the first energy at which ε₁ rises through zero with an ε₂ under 2, or under 5 if that zero is sharp. The strongest peak of energy loss can lie far higher. Over 8 eV ε₁ often grazes zero, so the plasmon can be many eV wide, and another zero could have counted. Its energy hasn't been tested against measurement."], "values": {"unscreened_plasma_energy_of_free_electrons_eV": 6.34, "least_unscreened_plasma_energy_over_polarisations_eV": 5.93, "polarisation_of_plasmon_and_onset": "none, as they are those of the mean ε", "lowest_plasmon_eV": 11.32, "interband_onset_eV": null, "reflectance_percent": {"450 nm": 82, "550 nm": 83, "633 nm": 82, "650 nm": 82}, "permittivity_at_633_nm": {"ε1": -28, "ε2": 19}, "interband_ε2": {"0.5 eV": 52, "0.75 eV": 29, "1 eV": 44, "1.25 eV": 62, "1.5 eV": 45, "2 eV": 17, "3 eV": 4.7, "5 eV": 1.8}, "plasmonic_quality_−ε1/ε2_at_633_nm": 1.5, "colour_CIELAB": {"L*": 93, "a*": -1, "b*": 0, "C*": 1}, "sunlight_absorbed_by_an_opaque_piece_percent": 20, "daylight_through_a_10_nm_film_percent": 20, "width_of_hyperbolic_range_eV": 0.0, "absorption_of_a_small_sphere_in_water_um2_per_um3": {"400 to 700 nm": 9.1, "700 to 1350 nm": 2.3}, "mean_interband_ε2_from_800_to_2500_nm": 45}, "structure": {"cell": {"a": 4.845, "c": 23.675}, "sites": [["Mg", "3a", 0, 0, 0], ["Mg", "6c", 0, 0, 0.1308], ["Mg", "6c", 0, 0, 0.2518], ["Mg", "6c", 0, 0, 0.3835], ["Pd", "3b", 0, 0, 0.5]], "relaxed_in": "r²SCAN", "starting_structure": "a calculated one from the Alexandria database"}, "ground_state": {"method": "r²SCAN", "program": "dft", "energy_above_hull_meV_per_atom": 58, "magnetic_order": "none"}, "notes_on_the_results": {"notes": ["The free electrons' plasma energy is 6.34 eV (6.5 across c and 5.9 along c). With the transitions between bands, the lowest plasmon lies at 11.32 eV, where the mean ε₁ rises through zero and ε₂, with the free electrons' part, is 0.32.", "Up to 8 eV, the mean ε₂ of the transitions between bands has a local peak of 62 at 1.2 eV. It is already over 1 at 0.3 eV, the lowest energy that is looked at, so no onset is given. A clear window, in which it stays under 1 just above the plasmon, is looked for only where the plasmon lies under 5 eV.", "At 633 nm, depending on the polarisation, it reflects 81% across c and 84% along c, a contrast of 3 points.", "The absorption of a small sphere of it in water has no strong, clear peak between 0.5 and 5 eV, but rises to 280 μm² per μm³ by 5 eV. The sphere's plasmon needs ε₁ near −3.5 and a small ε₂.", "From 0.97 eV to 1.21 eV, ε₁ is negative for one polarisation and positive for another. But to count as hyperbolic it has to be larger in size than ε₂ in both, and no such range is 0.05 eV wide. Within that stretch it comes nearest at 1.08 eV, where ε is −14 + 58i across c and 13 + 52i along c."]}, "run_times": {"this_property": ["r²SCAN single point with independent-particle optics (8 atoms, 392 k-points, 97 bands, k·p interpolation between the k-points): 71 s on 4 vCPUs (AMD EPYC)."]}}